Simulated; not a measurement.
{"formula": "Fe3Pt2", "space_group": "P4/mmm", "property": "orbital make-up of the electronic states", "method": {"name": "r²SCAN, with Löwdin's projections of the states", "program": "our DFT code", "known_error": "In our tests on 61 crystals, our DFT code and VASP agreed within 0.05 eV on a centre and 1 point on a share nine times in ten, but another choice of orbitals often changes a share by 10 to 60% of itself, and typically moves a centre by 0.1 eV, or by 0.3 for an early metal's d and 0.7 for a metal's p."}, "notes": ["Our DFT code projects the states on free atoms' orbitals, made orthogonal by Löwdin's method, and our own script averages over energy, so counts and shares are approximate.", "A shell's centre is the mean energy of the middle 80% of its filled states, over all its element's atoms, and its marks are the means around their 10% and 90% points. Its count includes its share of the bonds, so a formally empty shell has one too.", "Energies are from the Fermi level, and states are counted down to −12 eV. A shell may have gaps between its marks, so its centre is a mean and needn't be a level. Weight in a distant band can pull a mark far out, and the centre too.", "Densities of states are of both spins, and are converged to about 5%, except beside narrow peaks and in dips. Those at the Fermi level are averaged over about 0.1 eV, so beside a steep edge they take in its tail.", "The rest of the states lies in shells that aren't named, such as most elements' outer s, or in no orbital, as between the atoms. Most metals' empty p shells aren't projected on, so their neighbours' counts and shares take in part of that weight.", "These states are calculated without spin–orbit coupling, which would split Pt 5d.", "The remaining notes are on the crystal's structure and ground state.", "r²SCAN puts the magnetic metals Cr, Fe and Co too low in energy beside many of their compounds, so one that has been made can seem unstable, most of all where that element is among its competing phases.", "r²SCAN can give a metal moments that are too large, or that the real one lacks, and can choose the wrong order."], "values": {"filled_shells": {"Fe 3d": {"electrons_per_atom": 6.6, "centre_eV": -3.15, "lower_mark_eV": -5.4, "upper_mark_eV": -0.9}, "Pt 5d": {"electrons_per_atom": 9.0, "centre_eV": -3.84, "lower_mark_eV": -6.1, "upper_mark_eV": -1.5}}, "states_at_the_fermi_level_per_eV_per_atom": 0.63, "mean_states_per_eV_per_atom_in_ranges_from_the_fermi_level": {"−1.5 to 0 eV": 0.86, "−0.3 to 0 eV": 0.65, "0 to 0.3 eV": 0.54, "0 to 1.5 eV": 0.83}, "shares_at_the_fermi_level_percent": {"Fe 3d": 71, "Pt 5d": 14, "the rest": 15}, "states_at_the_fermi_level_per_eV_per_atom_of_its_element": {"Fe 3d": 0.74, "Pt 5d": 0.22}}, "structure": {"cell": {"a": 2.762, "c": 17.739}, "sites": [["Fe", "1a", 0, 0, 0], ["Fe", "1d", 0.5, 0.5, 0.5], ["Fe", "2g", 0, 0, 0.2076], ["Fe", "2g", 0, 0, 0.4126], ["Pt", "2h", 0.5, 0.5, 0.1032], ["Pt", "2h", 0.5, 0.5, 0.3131]], "relaxed_in": "r²SCAN", "starting_structure": "a guess, made by putting other elements into another crystal's structure, and relaxing or resizing it with learned potentials"}, "ground_state": {"method": "r²SCAN", "program": "our DFT code", "energy_above_hull_meV_per_atom": 16, "magnetic_order": "ferromagnetic"}, "notes_on_the_results": {"notes": ["Within 1.5 eV of the Fermi level the density of states, per eV and atom and averaged over about 0.1 eV, is highest (1.36) at −1.30 eV. Within 1.5 eV of the Fermi level it is lowest (0.46) at +0.35 eV."]}, "run_times": {"this_property": ["Our DFT code, r²SCAN single point with density of states (10 atoms, 507 k-points, 2,304-point k-mesh for the density of states, spin-polarised): 48 s on 16 vCPUs (AMD EPYC)."]}}